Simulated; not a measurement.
{"formula": "Rb2AgBr3Cl", "space_group": "Amm2", "property": "magnetic ground state among collinear orders", "method": {"name": "r²SCAN+rVV10", "program": "dft", "known_error": "On insulators without a U in our tests, it told rightly whether a magnet has a net moment or is an antiferromagnet in 124 of 135, missed measured ordered moments by 0.4 μB on average, and gave an order to 9 of 22 that really have none. Its competing phases and elements may have used any of our builds. Put on one zero, their energies agreed within 0.13 meV per atom in nine of ten, but about one magnetic run in fifty ended in another state."}, "notes": ["The moments are spins alone, and a site's is that within a sphere whose radius is about 0.4 of its atom's shortest bond.", "A label such as Br1 counts that element's sites, in the structure's order."], "caution": "Some of these results are doubtful; see the notes after them.", "values": {"magnetic_order": "antiferromagnetic", "kind_of_order_is_decided_in_this_method": true, "net_moment_μB_per_formula_unit": 0.0, "site_moments_μB": {"Ag": [0.28, -0.28], "Br1": [0.12, -0.12], "Br2": [0.11, -0.11], "Cl": [0.09, -0.09]}, "list_of_orders": [{"order": "the ground state's order (spins opposed in all of the Ag–Ag pairs at 4.31 Å and all at 7.60 Å)", "energy_meV_per_magnetic_atom": -40}, {"order": "spins opposed in none of the Ag–Ag pairs at 4.31 Å and all at 7.60 Å", "energy_meV_per_magnetic_atom": -38}, {"order": "spins opposed in all of the Ag–Ag pairs at 4.31 Å and half at 7.60 Å", "energy_meV_per_magnetic_atom": -18.9}, {"order": "spins opposed in none of the Ag–Ag pairs at 4.31 Å and half at 7.60 Å", "energy_meV_per_magnetic_atom": -17.8}, {"order": "parallel spins", "energy_meV_per_magnetic_atom": 0}]}, "structure": {"cell": {"a": 4.332, "b": 10.438, "c": 10.918}, "sites": [["Rb", "4d", 0, 0.239, 0], ["Ag", "2b", 0.5, 0, 0.252], ["Br", "2b", 0.5, 0, 0.4869], ["Br", "4e", 0.5, 0.2477, 0.2508], ["Cl", "2b", 0.5, 0, 0.0263]], "relaxed_in": "r²SCAN+rVV10", "starting_structure": "a calculated one from the Open Quantum Materials Database"}, "ground_state": {"method": "r²SCAN+rVV10", "program": "dft", "energy_above_hull_meV_per_atom": 49}, "notes_on_the_results": {"notes": ["By their coarse meshes of k-points, the list's energies can be several meV off.", "Spins are opposed in all of the Ag–Ag pairs at 4.33 Å. The spins form alternating (102) layers, 3.4 Å apart.", "This is the lowest state found from seven collinear starts. The list's distances and energies, per Ag, are from rougher runs with fewer k-points, on the structure relaxed from parallel spins. With the two compared states relaxed and with the full k-points, this state lies 43 meV per Ag below parallel spins. The list leaves out further states, from −1.3 up. In the list, the state at 0 is a metal.", "By our own fit to the orders' energies, the couplings compete. So a non-collinear order, which this search leaves out, may be lower.", "In r²SCAN+rVV10, a gap as narrow as this crystal's is often half the real one, or less."]}}